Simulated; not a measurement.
{"formula": "Sr3La2Pt4Zn2", "space_group": "P-3m1", "property": "plasma frequency and Fermi velocity", "method": {"name": "r²SCAN+rVV10", "program": "The DFT code and BoltzTraP2 26.3.1", "known_error": "In our tests on 28 metals, its plasma frequencies missed the measured ones by 13% in the median and were mostly too high, most of all in the magnets Fe and FeSn, at 1.7 and 2.6 times the measured."}, "notes": ["BoltzTraP2 interpolated the bands from 1542 irreducible k-points. The sums over the Fermi surface are at 300 K, without spin–orbit coupling. The plasma frequency is Drude's, unscreened. All electrons are taken to have one mean free path λ, which isn't calculated. Correlations that make electrons heavier are left out."], "structure": {"cell": {"a": 4.335, "c": 18.219}, "sites": [["Sr", "1a", 0, 0, 0], ["Sr", "2c", 0, 0, 0.2318], ["La", "2d", "1/3", "2/3", 0.413], ["Pt", "2d", "1/3", "2/3", 0.1157], ["Pt", "2d", "1/3", "2/3", 0.662], ["Zn", "2d", "1/3", "2/3", 0.8831]], "relaxed_in": "r²SCAN+rVV10", "starting_structure": "a calculated one from the Alexandria database"}, "values": {"plasma_frequency_eV": 2.79, "rms_fermi_velocity_1e5_m_per_s": 4.38, "resistivity_times_mean_free_path_1e-16_ohm_m2": 31.4, "lowest_plasma_frequency_eV": 2.13, "highest_plasma_frequency_eV": 3.07, "resistivity_times_mean_free_path_along_best_axis_1e-16_ohm_m2": 27.2, "resistivity_times_mean_free_path_along_worst_axis_1e-16_ohm_m2": 45.1}, "ground_state": {"method": "r²SCAN+rVV10", "program": "dft", "energy_above_hull_meV_per_atom": 103, "magnetic_order": "none"}, "notes_on_the_results": {"notes": ["The plasma frequency is 3.07 eV in the ab plane and 2.13 along c, with a root mean square of 2.79. On their own k-mesh, these sums have 0.42 states per eV and atom at the Fermi level.", "The resistivity times λ is 27.2 × 10⁻¹⁶ Ω m² in the ab plane and 45.1 along c, with a harmonic mean of 31.4."]}, "run_times": {"this_property": ["r²SCAN+rVV10 single point with band energies, 10 runs (11 atoms, 225 k-points): from 5 s (bands at 38 k-points) to 65 s (bands at 320 k-points) on 16 vCPUs, summing to 4.2 min.", "BoltzTraP2, band interpolation and Boltzmann transport, 5 runs (11 atoms, 6 bands): from 3 s (38 irreducible k-points) to 17 s (1,542 irreducible k-points) on 4 vCPUs (AMD EPYC), summing to 32 s.", "Together these used 69 vCPU-minutes."]}}